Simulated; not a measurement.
{"material": "Ag(001) on TiSi₂(010) (C54 structure)", "family": "metal films on silicides and a germanide", "design": {"metal": "Ag(001)", "substrate": "TiSi2(010)"}, "interface": "Ag(001) on TiSi₂(010) (C54 structure)", "metal_structure": "fcc", "model": "A clean film on a clean face, at 0 K. It is strained to a common cell with at least six of its atoms to a layer, and never to a smaller one or a multiple of that, even where the two lattices match, so it usually meets the face at many different sites. The work of adhesion is the work to part them, or twice the metal's surface energy if that is less. The contact angle follows from it by the Young–Dupré equation.", "method": "r²SCAN+rVV10 with PAW at 450 eV, in the DFT code. The learned potential PET-MAD searched for the face's reconstruction and the film's placing, and DFT relaxed the lowest that it found, with the ceramic's lower half held and the film's outer layers rigid. There is no dipole correction. Each material's crystal and surface energy, and an insulator's band edges, were calculated once beforehand, and aren't among this design's timed runs.", "check_against_measurements": {"summary": "No measurement of wetting was found for these crystals, so the values are unchecked. On insulating oxides and halides, the same method's changes were 0.73 J/m² off, against 0.84 for predicting none.", "properties": {}}, "work_of_adhesion_J_per_m2": 1.97, "work_to_part_J_per_m2": 1.97, "work_to_part_before_sides_relax_J_per_m2": 2.17, "work_to_part_by_PET_MAD_J_per_m2": 1.65, "given_back_as_sides_relax_J_per_m2": {"film": 0.11, "ceramic": 0.09}, "contact_angle_degrees": 58, "metal_surface_energy_J_per_m2": 1.29, "ceramic_surface_energy_mean_of_both_faces_J_per_m2": 2.17, "first_layer_above_highest_ceramic_atom_angstrom": 1.76, "first_layer_to_nearest_ceramic_atom": {"Ag–Si": {"least_angstrom": 2.4, "mean_angstrom": 2.63, "film_atoms": 12, "film_atoms_near_the_least": 10, "near_means_within_angstrom": 0.35}, "Ag–Ti": {"least_angstrom": 2.72, "mean_angstrom": 3.02, "film_atoms": 12, "film_atoms_near_the_least": 6, "near_means_within_angstrom": 0.35}}, "in_the_top_angstrom_of_a_cell_of_the_bare_face": "1 Si and 1 Ti", "area_angstrom2": 101.5, "film_principal_strains": [0.0273, -0.0081], "angle_as_laid_between_film_shortest_in_plane_bond_and_face_shortest_repeat_degrees": 14.3, "k_mesh": [3, 2, 1], "crystals": ["TiSi₂ is indexed in Fddd, with a = 4.771 Å, b = 8.210 Å, c = 8.514 Å, as DFT relaxed it. It started from the Crystallography Open Database's entry 1532210, which PET-MAD relaxed first."], "structure_relaxed_by_PET_MAD": {"cell_angstrom": [[-7.156, -4.257, 0.0], [9.541, -8.514, 0.0], [0.0, 0.0, 26.306]], "elements": ["Si", "Si", "Si", "Si", "Si", "Ti", "Ti", "Ti", "Ti", "Ti", "Si", "Si", "Si", "Si", "Si", "Si", "Si", "Si", "Si", "Si", "Ti", "Ti", "Ti", "Ti", "Ti", "Si", "Si", "Si", "Si", "Si", "Si", "Si", "Si", "Si", "Si", "Ti", "Ti", "Ti", "Ti", "Ti", "Si", "Si", "Si", "Si", "Si", "Si", "Si", "Si", "Si", "Si", "Ti", "Ti", "Ti", "Ti", "Ti", "Si", "Si", "Si", "Si", "Si", "Ag", "Ag", "Ag", "Ag", "Ag", "Ag", "Ag", "Ag", "Ag", "Ag", "Ag", "Ag", "Ag", "Ag", "Ag", "Ag", "Ag", "Ag", "Ag", "Ag", "Ag", "Ag", "Ag", "Ag", "Ag", "Ag", "Ag", "Ag", "Ag", "Ag", "Ag", "Ag", "Ag", "Ag", "Ag", "Ag", "Ag", "Ag", "Ag", "Ag", "Ag", "Ag", "Ag", "Ag", "Ag", "Ag", "Ag", "Ag"], "positions_angstrom": [[2.588, -8.735, 5.5], [0.202, -4.478, 5.5], [7.358, -8.735, 5.5], [4.973, -4.478, 5.5], [-4.568, -4.478, 5.5], [-1.23, -6.438, 6.058], [-3.615, -2.182, 6.058], [3.541, -6.438, 6.058], [1.155, -2.182, 6.058], [1.155, -10.695, 6.058], [0.06, -8.51, 6.697], [-2.326, -4.253, 6.697], [4.83, -8.51, 6.697], [2.445, -4.253, 6.697], [-7.096, -4.253, 6.697], [1.152, -6.346, 7.199], [-1.233, -2.089, 7.199], [5.923, -6.346, 7.199], [-3.618, -6.346, 7.199], [3.538, -10.603, 7.199], [2.358, -8.492, 8.166], [-0.028, -4.235, 8.166], [7.128, -8.492, 8.166], [4.743, -4.235, 8.166], [-4.798, -4.235, 8.166], [-1.193, -6.385, 8.786], [-3.578, -2.128, 8.786], [3.578, -6.385, 8.786], [1.193, -2.128, 8.786], [1.193, -10.642, 8.786], [-0.023, -8.501, 9.37], [-2.405, -4.257, 9.345], [4.751, -8.497, 9.368], [2.376, -4.264, 9.362], [-0.014, -0.002, 9.356], [1.187, -6.385, 10.125], [-1.196, -2.147, 10.124], [5.954, -6.374, 10.161], [-3.602, -6.367, 10.092], [3.564, -10.626, 10.094], [2.398, -8.461, 11.084], [-0.005, -4.319, 10.907], [7.148, -8.589, 10.841], [4.721, -4.215, 10.955], [-4.791, -4.2, 11.036], [-1.216, -6.399, 11.429], [-3.628, -2.077, 11.357], [3.57, -6.294, 11.476], [1.236, -2.046, 11.211], [1.288, -10.571, 11.214], [-0.077, -8.643, 12.146], [-2.372, -4.17, 12.063], [4.798, -8.412, 12.136], [2.312, -4.181, 12.231], [-0.013, -0.016, 12.197], [1.279, -6.599, 12.792], [-0.313, -2.84, 12.82], [7.112, -7.367, 12.834], [-3.703, -6.124, 12.749], [3.647, -10.574, 12.794], [-2.208, -4.491, 14.751], [-1.43, -1.499, 14.644], [0.555, -4.91, 14.583], [1.475, -2.205, 14.563], [-4.906, -3.746, 14.476], [2.55, -8.661, 14.35], [3.33, -5.943, 14.385], [-2.915, -7.523, 14.632], [5.368, -9.361, 14.676], [6.075, -6.265, 14.724], [-0.146, -7.781, 14.768], [1.781, -11.428, 14.677], [-3.998, -5.465, 16.719], [-3.198, -2.61, 16.69], [-1.182, -6.133, 16.763], [-0.388, -3.277, 16.724], [0.418, -0.455, 16.66], [0.835, -9.649, 16.708], [1.638, -6.813, 16.712], [2.382, -4.037, 16.668], [3.576, -10.391, 16.695], [4.344, -7.554, 16.641], [5.153, -4.724, 16.789], [7.145, -8.257, 16.708], [-2.183, -4.361, 18.768], [-1.388, -1.523, 18.768], [0.6, -5.071, 18.768], [1.395, -2.233, 18.768], [-4.966, -3.652, 18.768], [2.587, -8.618, 18.768], [3.382, -5.78, 18.768], [-2.978, -7.199, 18.768], [5.37, -9.328, 18.768], [6.165, -6.49, 18.768], [-0.196, -7.909, 18.768], [1.792, -11.456, 18.768], [-3.972, -5.426, 20.806], [-3.177, -2.588, 20.806], [-1.189, -6.135, 20.806], [-0.394, -3.297, 20.806], [0.401, -0.459, 20.806], [0.798, -9.683, 20.806], [1.594, -6.845, 20.806], [2.389, -4.007, 20.806], [3.581, -10.392, 20.806], [4.376, -7.554, 20.806], [5.172, -4.716, 20.806], [7.159, -8.264, 20.806]]}, "structure_relaxed_by_DFT": {"cell_angstrom": [[-7.156, -4.257, 0.0], [9.541, -8.514, 0.0], [0.0, 0.0, 26.306]], "elements": ["Si", "Si", "Si", "Si", "Si", "Ti", "Ti", "Ti", "Ti", "Ti", "Si", "Si", "Si", "Si", "Si", "Si", "Si", "Si", "Si", "Si", "Ti", "Ti", "Ti", "Ti", "Ti", "Si", "Si", "Si", "Si", "Si", "Si", "Si", "Si", "Si", "Si", "Ti", "Ti", "Ti", "Ti", "Ti", "Si", "Si", "Si", "Si", "Si", "Si", "Si", "Si", "Si", "Si", "Ti", "Ti", "Ti", "Ti", "Ti", "Si", "Si", "Si", "Si", "Si", "Ag", "Ag", "Ag", "Ag", "Ag", "Ag", "Ag", "Ag", "Ag", "Ag", "Ag", "Ag", "Ag", "Ag", "Ag", "Ag", "Ag", "Ag", "Ag", "Ag", "Ag", "Ag", "Ag", "Ag", "Ag", "Ag", "Ag", "Ag", "Ag", "Ag", "Ag", "Ag", "Ag", "Ag", "Ag", "Ag", "Ag", "Ag", "Ag", "Ag", "Ag", "Ag", "Ag", "Ag", "Ag", "Ag", "Ag", "Ag"], "positions_angstrom": [[2.588, -8.735, 5.5], [0.202, -4.478, 5.5], [7.358, -8.735, 5.5], [4.973, -4.478, 5.5], [-4.568, -4.478, 5.5], [-1.23, -6.438, 6.058], [-3.615, -2.182, 6.058], [3.541, -6.438, 6.058], [1.155, -2.182, 6.058], [1.155, -10.695, 6.058], [0.06, -8.51, 6.697], [-2.326, -4.253, 6.697], [4.83, -8.51, 6.697], [2.445, -4.253, 6.697], [-7.096, -4.253, 6.697], [1.152, -6.346, 7.199], [-1.233, -2.089, 7.199], [5.923, -6.346, 7.199], [-3.618, -6.346, 7.199], [3.538, -10.603, 7.199], [2.358, -8.492, 8.166], [-0.028, -4.235, 8.166], [7.128, -8.492, 8.166], [4.743, -4.235, 8.166], [-4.798, -4.235, 8.166], [-1.193, -6.385, 8.786], [-3.578, -2.128, 8.786], [3.578, -6.385, 8.786], [1.193, -2.128, 8.786], [1.193, -10.642, 8.786], [-0.016, -8.511, 9.4], [-2.397, -4.26, 9.365], [4.756, -8.494, 9.383], [2.377, -4.269, 9.394], [-0.009, -0.008, 9.381], [1.189, -6.388, 10.121], [-1.191, -2.143, 10.144], [5.957, -6.378, 10.178], [-3.596, -6.377, 10.087], [3.572, -10.631, 10.096], [2.405, -8.448, 11.036], [-0.036, -4.345, 10.881], [7.139, -8.595, 10.822], [4.728, -4.234, 10.883], [-4.785, -4.209, 11.002], [-1.235, -6.431, 11.54], [-3.623, -2.077, 11.423], [3.588, -6.289, 11.584], [1.256, -2.062, 11.244], [1.318, -10.569, 11.222], [-0.073, -8.663, 12.16], [-2.378, -4.18, 12.077], [4.796, -8.427, 12.146], [2.31, -4.188, 12.224], [-0.034, -0.02, 12.184], [1.173, -6.566, 12.77], [-0.323, -2.846, 12.819], [7.08, -7.307, 12.792], [-3.686, -6.134, 12.753], [3.65, -10.584, 12.782], [-2.197, -4.454, 14.774], [-1.428, -1.476, 14.608], [0.563, -4.91, 14.581], [1.487, -2.201, 14.555], [-4.885, -3.75, 14.432], [2.54, -8.692, 14.338], [3.304, -5.985, 14.325], [-2.924, -7.585, 14.576], [5.359, -9.374, 14.683], [6.035, -6.275, 14.697], [-0.154, -7.806, 14.758], [1.785, -11.459, 14.649], [-3.998, -5.471, 16.664], [-3.188, -2.606, 16.661], [-1.185, -6.135, 16.715], [-0.382, -3.267, 16.675], [0.419, -0.458, 16.609], [0.831, -9.66, 16.648], [1.64, -6.812, 16.643], [2.383, -4.041, 16.618], [3.569, -10.406, 16.645], [4.331, -7.561, 16.597], [5.153, -4.72, 16.74], [7.138, -8.249, 16.657], [-2.184, -4.362, 18.675], [-1.388, -1.524, 18.675], [0.599, -5.072, 18.675], [1.394, -2.234, 18.675], [-4.966, -3.653, 18.675], [2.587, -8.619, 18.675], [3.382, -5.781, 18.675], [-2.979, -7.2, 18.675], [5.37, -9.329, 18.675], [6.165, -6.491, 18.675], [-0.196, -7.91, 18.675], [1.792, -11.457, 18.675], [-3.973, -5.427, 20.713], [-3.178, -2.589, 20.713], [-1.19, -6.136, 20.713], [-0.395, -3.298, 20.713], [0.4, -0.46, 20.713], [0.798, -9.684, 20.713], [1.593, -6.846, 20.713], [2.388, -4.008, 20.713], [3.581, -10.393, 20.713], [4.376, -7.555, 20.713], [5.171, -4.717, 20.713], [7.159, -8.265, 20.713]]}, "run_times": ["search of a film's placings with PET-MAD (108 atoms): 124 s on 16 vCPUs (AMD EPYC).", "r²SCAN+rVV10 relaxation of a slab, 5 runs (48 to 108 atoms): 44 to 220 s each on 16 vCPUs (AMD EPYC)."]}